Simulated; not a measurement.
{"what": "The passage of one Hf atom through monolayer 1H-WSe₂ with O in place of one Se of the upper face.", "series": ["Metals through monolayer 1H-WSe₂ with O in place of one Se of the upper face (the metal changes)", "Hf through openings in monolayer 1H-WSe₂ (the opening changes)", "Hf through sheets with O in place of one chalcogen of the upper face (the sheet changes)"], "method": "Plane-wave PAW DFT in our DFT code, with a smooth cutoff about 540 eV, Gaussian smearing of 0.01 eV, a dipole correction and a search for lower electronic states at each minimum and top. Structures, and every value that names no other method, are from r²SCAN+rVV10 on Γ alone, at its own lattice constant. The values of HSE06+rVV10, rev-vdW-DF2, RPBE are single points at those structures, and not their own minima or saddles. HSE06's rVV10 has our DFT code's own fitted damping. RPBE has no dispersion. Each value under energies includes the change that r²SCAN+rVV10 gave on a Γ-centred 3×3 k-mesh. The periodic cell is neutral, with one guest, and the sheet free-standing, with no substrate, metal film or field. Energies are static, with no zero-point or thermal terms, and with collinear spin and no spin–orbit coupling.", "search": "The learned potential PET-MAD-S 1.6 proposed the structures: it dropped the atom on up to ten spots of each face (or of one, where they're alike) and put it at 16 random places in the sheet, all within 2.5 Å of the defect's middle, and relaxed 14 ways through, of which 3 had their minima relaxed in DFT. The minima and tops given here were then relaxed in r²SCAN+rVV10, with every atom free and the cell fixed, the tops by a climbing elastic band. The atom was also dropped into the widest channel in r²SCAN+rVV10 itself. The path is the lowest over all those hops, which may be joined through copies by symmetry. Hops that looked far lower than the highest weren't climbed. No path was tried on which the atom stays behind in place of one of the sheet's, so a lower route may exist.", "lab_check": "The barriers are unchecked, as we found no measured one for a metal's passage through a known opening. Against related measurements, mostly on supported sheets or bulk crystals, r²SCAN+rVV10 missed two of our marks. Taking a top under the free atom's energy plus 0.3 eV as passable, it gave 4 of 5 reported outcomes (3 of them inferred with DFT's help), but not the only one that was blocked, Au at bilayer silica. For K on graphene it gave a binding 46% (0.46 eV) stronger, and a height just over 7% lower, than those on graphite, against marks of 25% and 7%. It met our marks on 6 bond lengths in graphene's holes (1.2% off on average; 4 are EXAFS fits of N-doped carbon powders) and on adatoms' sites and magnetism (5 of 6 right, but not Co's site).", "known_errors": "The search can miss a lower path or minimum. A second one, with other random starts and twice the effort, moved 5 of 58 random cases' barriers by over 0.1 eV: one down by 0.4 eV (53%), and four up by 8 to 14%. Another learned potential led DFT to a barrier over 0.1 eV lower in 2 of 27 (by 4 to 5%), and to such a deeper minimum in 1 of 28 (by 7% of its binding). Cells about twice as large moved 10 barriers by 0.05 eV on average (1.5% of their mean, but 45% of the smallest), and their binding energies by up to 7%, though the cases that depend most on the k-mesh weren't among them. In 4 cases VASP, on the same structures, differed by up to 0.02 eV in the barrier (at most 8%) and up to 0.13 eV in the binding energy (29% of that one).", "definitions": "A minimum counts if the guest has pulled none of the sheet's atoms from its place and lies within 3.3 Å of the defect's axis, or else only where no other was found. A landing is the lowest such one that an atom dropped from that side relaxed into, which can lie within the sheet, or at which the proposed paths stopped at over 2.2 Å from the middle on that side, if the way from there has the same top. A barrier is the path's top over that landing, so it leaves out the energy to get away again afterwards. The binding energy is the free atom's and the empty sheet's, less that of the deepest minimum that counts, which needn't lie on the path. A height is over the sheet's middle plane, as that lies about the atom. The solid metal is hcp Hf.", "doubts": ["Some of these results are doubtful; see the notes after them."], "empty_sheet": {"cell": "W27Se53O1", "unstrained_lattice_constant_A": 3.299, "faces_are_alike": false, "widest_straight_channel_radius_to_the_nuclei_A": 1.84, "cell_moment_muB": {"r²SCAN+rVV10": 0.0, "HSE06+rVV10": 0.0, "rev-vdW-DF2": 0.0, "RPBE": 0.0}, "highest_filled_and_lowest_empty_level_from_the_upper_vacuum_eV": {"r²SCAN+rVV10": [-5.39, -3.72], "HSE06+rVV10": [-5.61, -3.57]}, "about": "This is the lowest form that was found from starts near the plain cut. One whose atoms have hopped to other sites could be lower.", "largest_move_as_the_opening_relaxed_A": 0.24}, "free_atom_moment_muB": {"r²SCAN+rVV10": 2.0, "HSE06+rVV10": 2.0, "rev-vdW-DF2": 2.0, "RPBE": 2.0}, "outcome": "A trap lies on the path, out of which the atom has to climb about 2.9 eV in r²SCAN+rVV10, more than the barrier from above. On the way from below the atom meets a trap, out of which it has to climb about 2.7 eV in r²SCAN+rVV10, more than the barrier from that side. The highest hop stays outside the sheet, on one face, so the crossing itself is easier than the barrier.", "energies": {"barrier_from_above_eV": {"r²SCAN+rVV10": 2.3, "HSE06+rVV10": 2.5, "rev-vdW-DF2": 2.21, "RPBE": 1.92}, "barrier_from_below_eV": {"r²SCAN+rVV10": 0.3, "HSE06+rVV10": 0.28, "rev-vdW-DF2": 0.2, "RPBE": 0.23}, "binding_energy_eV": {"r²SCAN+rVV10": 3.78, "HSE06+rVV10": 3.87, "rev-vdW-DF2": 3.61, "RPBE": 2.67}, "top_over_the_free_atom_eV": {"r²SCAN+rVV10": -1.48, "HSE06+rVV10": -1.37, "rev-vdW-DF2": -1.4, "RPBE": -0.75}, "deepest_minimum_over_the_solid_metal_eV": {"r²SCAN+rVV10": 2.9}, "top_over_the_solid_metal_eV": {"r²SCAN+rVV10": 5.2}, "deepest_minimum_over_an_adatom_on_the_perfect_sheet_eV": {"r²SCAN+rVV10": -2.01, "HSE06+rVV10": -2.23, "rev-vdW-DF2": -1.97, "RPBE": -1.69}, "top_over_an_adatom_on_the_perfect_sheet_eV": {"r²SCAN+rVV10": 0.29, "HSE06+rVV10": 0.28, "rev-vdW-DF2": 0.24, "RPBE": 0.23}}, "agreement": {"barrier_from_above": "The 4 functionals span 0.58 eV (25% of r²SCAN+rVV10's value), and agree on the sign.", "binding_energy": "The 4 functionals span 1.20 eV (32% of r²SCAN+rVV10's value), and agree on the sign.", "top_over_the_free_atom": "The 4 functionals span 0.73 eV (49% of r²SCAN+rVV10's value), and agree on the sign."}, "landing_from_above": {"height_A": 2.17, "nearest_neighbours_A": {"O": [1.9], "Se": [2.63, 2.63], "W": [2.65, 3.41, 3.41]}, "guest_hirshfeld_moment_muB": 0.57, "guest_bader_charge_e": 1.54, "sheet_bonds_opened": ["O–W from 2.06 to 3.28 Å"], "largest_move_of_a_sheet_atom_A": 0.78, "cell_moment_muB": {"r²SCAN+rVV10": 2.0, "HSE06+rVV10": 2.0, "rev-vdW-DF2": 2.0, "RPBE": 2.0}, "highest_filled_and_lowest_empty_level_from_the_upper_vacuum_eV": {"r²SCAN+rVV10": [-4.03, -3.71], "HSE06+rVV10": [-4.16, -3.55]}}, "landing_from_below": {"height_A": -3.38, "nearest_neighbours_A": {"Se": [2.55, 2.61, 2.62], "W": [3.37]}, "guest_hirshfeld_moment_muB": 2.15, "guest_bader_charge_e": 0.94, "largest_move_of_a_sheet_atom_A": 0.17, "cell_moment_muB": {"r²SCAN+rVV10": 4.0, "HSE06+rVV10": 4.0, "rev-vdW-DF2": 2.0, "RPBE": 4.0}, "highest_filled_and_lowest_empty_level_from_the_upper_vacuum_eV": {"r²SCAN+rVV10": [-4.11, -3.77], "HSE06+rVV10": [-4.28, -3.64]}}, "top_of_the_path": {"height_A": -3.25, "nearest_neighbours_A": {"Se": [2.5, 2.58, 2.6], "W": [3.26]}, "guest_hirshfeld_moment_muB": 1.45, "guest_bader_charge_e": 1.09, "sheet_bonds_opened": ["Se–W from 2.54 to 3.09 Å"], "largest_move_of_a_sheet_atom_A": 0.52, "cell_moment_muB": {"r²SCAN+rVV10": 2.0, "HSE06+rVV10": 2.0, "rev-vdW-DF2": 2.0, "RPBE": 2.0}, "about_the_moments": "On the finer k-mesh r²SCAN+rVV10 gives the cell 4.0 μB, so these moments, and the splitting of any levels, come partly from the coarser one.", "highest_filled_and_lowest_empty_level_from_the_upper_vacuum_eV": {"r²SCAN+rVV10": [-4.3, -3.93], "HSE06+rVV10": [-4.51, -3.77]}, "energy_of_bending_the_sheet_alone_eV": 1.09}, "lower_minimum_with_an_atom_of_the_sheet_out_of_its_place": {"under_the_deepest_that_counts_eV": 1.2, "height_A": 1.88, "from_the_axis_A": 0.78, "nearest_neighbours_A": {"O": [1.82], "W": [2.73, 2.73, 3.15], "Se": [2.74, 2.74]}, "sheet_bonds_opened": ["O–W from 2.06 to 3.58 Å", "O–W from 2.06 to 3.58 Å"]}, "path": {"about": "From above to below, in r²SCAN+rVV10, without the finer mesh. Energies count from the landing from above, and the images' include the smearing's entropy.", "steps": [{"minimum_eV": 0.0, "height_A": 2.17, "nearest_neighbours_A": {"O": [1.9], "Se": [2.63, 2.63], "W": [2.65, 3.41, 3.41]}}, {"hop": "climbed", "top_eV": 1.06, "images_height_A": [2.17, 1.79, 1.17, 0.71, 0.27, 0.16], "images_eV": [0.0, 0.24, 0.88, 1.06, 0.66, 0.56], "images_cell_moment_muB": [2.0, 0.0, 0.0, 0.0, 0.0, 0.0]}, {"minimum_eV": 0.56, "height_A": 0.16, "nearest_neighbours_A": {"O": [2.0], "Se": [2.57, 2.74, 2.75, 2.96], "W": [2.61, 2.63, 2.93, 3.18]}}, {"hop": "climbed", "top_eV": 2.15, "images_height_A": [0.16, -0.07, -0.39, -0.92, -1.31, -1.57, -1.67, -1.91, -2.33], "images_eV": [0.56, 0.35, 0.66, 1.61, 2.17, 1.61, 1.16, 0.61, -0.54], "images_cell_moment_muB": [0, 0, 0, 0, 0, 0, 0, 0, 0], "its_dips_relaxed": [{"minimum_eV": 0.35, "height_A": -0.07, "nearest_neighbours_A": {"O": [2.02], "Se": [2.51, 2.84, 2.84, 2.97, 2.97], "W": [2.54, 2.87, 2.87, 3.39, 3.39]}}]}, {"minimum_eV": -0.54, "height_A": -2.33, "nearest_neighbours_A": {"Se": [2.37, 2.72, 2.72], "W": [2.82, 2.82, 3.28]}}, {"hop": "climbed", "top_eV": 2.32, "images_height_A": [-2.33, -2.33, -2.45, -2.53, -2.71, -3.25, -3.38], "images_eV": [-0.54, -0.38, 0.66, 1.85, 2.0, 2.32, 2.03], "images_cell_moment_muB": [0.0, 0.0, 0.0, 0.0, 0.0, 2.0, 4.0]}, {"minimum_eV": 2.03, "height_A": -3.38, "nearest_neighbours_A": {"Se": [2.55, 2.61, 2.62], "W": [3.37]}}], "crosses_this_far_from_the_axis_A": 1.2, "higher_paths_tops_eV": [2.51]}, "structures": {"about": "Cartesian positions in Å, from r²SCAN+rVV10, of the guest and of 24 of the sheet's atoms about its way.", "cell": [[14.846, 8.572, 0.0], [-14.846, 8.572, 0.0], [0.0, 0.0, 17.0]], "empty": ["W 3.28 -1.89 -0.03", "W 1.55 0.89 -0.09", "Se 3.20 0.01 1.63", "Se 3.30 0.01 -1.69", "Se -4.93 2.85 1.68", "Se -4.95 2.86 -1.65", "W -1.55 0.89 -0.09", "O 0.00 0.00 0.94", "Se 0.00 0.00 -1.90", "W -3.29 3.79 0.00", "Se -1.61 2.77 1.63", "Se -1.66 2.85 -1.69", "W 0.00 3.79 -0.03", "Se 1.61 2.77 1.63", "Se 1.66 2.85 -1.69", "W -3.28 -1.89 -0.03", "Se -1.59 -2.78 1.63", "Se -1.64 -2.86 -1.69", "W 0.00 -1.79 -0.09", "Se 1.59 -2.78 1.63", "Se 1.64 -2.86 -1.69", "W -4.93 0.96 0.00", "Se -3.20 0.01 1.63", "Se -3.30 0.01 -1.69"], "landing_from_above": ["Hf -0.89 0.52 2.22", "W 3.32 -1.92 -0.03", "W 1.70 0.86 0.03", "Se 3.37 -0.05 1.67", "Se 3.30 0.01 -1.69", "Se -4.98 2.88 1.61", "Se -4.97 2.87 -1.73", "W -1.97 1.14 -0.11", "O 0.57 -0.33 1.35", "Se -0.11 0.06 -1.55", "W -3.31 3.82 -0.06", "Se -1.69 2.98 1.75", "Se -1.63 2.98 -1.76", "W -0.02 3.81 0.03", "Se 1.60 2.76 1.71", "Se 1.63 2.80 -1.61", "W -3.30 -1.89 0.03", "Se -1.59 -2.77 1.71", "Se -1.61 -2.82 -1.61", "W 0.10 -1.91 0.03", "Se 1.73 -2.90 1.67", "Se 1.65 -2.87 -1.69", "W -4.97 0.96 -0.05", "Se -3.42 -0.02 1.74", "Se -3.39 -0.07 -1.76"], "landing_from_below": ["Hf -1.69 0.98 -3.50", "W 3.27 -1.89 -0.02", "W 1.56 0.89 -0.11", "Se 3.20 0.01 1.63", "Se 3.32 0.01 -1.70", "Se -4.94 2.85 1.70", "Se -4.98 2.87 -1.66", "W -1.53 0.89 -0.14", "O 0.00 0.00 0.89", "Se 0.10 -0.06 -2.03", "W -3.33 3.79 0.01", "Se -1.61 2.75 1.59", "Se -1.68 2.90 -1.74", "W 0.02 3.78 -0.04", "Se 1.61 2.76 1.62", "Se 1.68 2.84 -1.71", "W -3.26 -1.91 -0.04", "Se -1.59 -2.78 1.62", "Se -1.62 -2.88 -1.71", "W 0.01 -1.80 -0.10", "Se 1.59 -2.78 1.63", "Se 1.65 -2.88 -1.69", "W -4.95 0.99 0.01", "Se -3.19 0.02 1.59", "Se -3.35 0.01 -1.74"], "top_of_the_path": ["Hf -1.59 0.97 -3.39", "W 3.28 -1.90 -0.04", "W 1.56 0.87 -0.18", "Se 3.17 0.02 1.60", "Se 3.36 0.00 -1.72", "Se -4.95 2.85 1.72", "Se -4.99 2.88 -1.64", "W -1.60 0.95 -0.13", "O -0.04 0.02 0.79", "Se 0.31 -0.21 -2.26", "W -3.34 3.80 0.03", "Se -1.62 2.78 1.62", "Se -1.71 2.93 -1.71", "W 0.01 3.77 -0.04", "Se 1.60 2.73 1.59", "Se 1.67 2.85 -1.73", "W -3.25 -1.90 -0.04", "Se -1.57 -2.76 1.60", "Se -1.63 -2.89 -1.73", "W 0.02 -1.81 -0.15", "Se 1.58 -2.76 1.61", "Se 1.67 -2.92 -1.71", "W -4.94 0.99 0.02", "Se -3.19 0.01 1.61", "Se -3.35 0.03 -1.73"]}, "notes_on_the_results": {"doubts": ["The top is a crossing of two electronic states, and not a smooth saddle. Other functionals would put that crossing elsewhere, so their single points there are probably too low."]}, "run_times": ["relaxation with r²SCAN+rVV10 in our DFT code (3 atoms): 8 s on 8 vCPUs (AMD EPYC).", "starting structures, relaxed by the learned potential PET-MAD-S 1.6 (81 atoms): 41 s on 4 vCPUs (AMD EPYC).", "r²SCAN+rVV10 relaxations in our DFT code, with searches for lower electronic states, 24 runs (81 to 82 atoms): 166 to 3,942 s each on 16 vCPUs (AMD EPYC, AMD EPYC 9755, Intel Xeon).", "a search for resting places and paths, by the learned potential PET-MAD-S 1.6 (82 atoms): 1,784 s on 8 vCPUs (Intel Xeon).", "r²SCAN+rVV10 climbing elastic band in our DFT code, with a search for lower electronic states at its top, 10 runs (82 atoms): 2,429 to 7,620 s each on 16 vCPUs (AMD EPYC, AMD EPYC 9755, Intel Xeon).", "single points in our DFT code, with searches for lower electronic states, by r²SCAN+rVV10, rev-vdW-DF2, RPBE, 5 runs (1 to 82 atoms): 83 to 6,456 s each on 16 vCPUs (AMD EPYC, AMD EPYC 9755, Intel Xeon).", "HSE06+rVV10 single point in our DFT code, started from r²SCAN+rVV10's, with searches for lower electronic states, 3 runs (82 atoms): 76 to 153 s each on one H100.", "single points in our DFT code, with searches for lower electronic states, by r²SCAN+rVV10 (81 atoms): 333 s on 16 vCPUs (AMD EPYC 9755).", "HSE06+rVV10 single point in our DFT code, started from r²SCAN+rVV10's, with searches for lower electronic states, 2 runs (1 to 81 atoms): 14 to 51 s each on one H200.", "r²SCAN+rVV10 relaxation of the solid metal in our DFT code (2 atoms): 25 s on 8 vCPUs (AMD EPYC)."]}